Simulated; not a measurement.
{"formula": "BaAuGe2", "space_group": "Cmcm", "property": "orbital make-up of the electronic states", "method": {"name": "r²SCAN, with Löwdin's projections of the states", "program": "our DFT code", "known_error": "In our tests on 61 crystals, our DFT code and VASP agreed within 0.05 eV on a centre and 1 point on a share nine times in ten, but another choice of orbitals often changes a share by 10 to 60% of itself, and typically moves a centre by 0.1 eV, or by 0.3 for an early metal's d and 0.7 for a metal's p."}, "notes": ["Our DFT code projects the states on free atoms' orbitals, made orthogonal by Löwdin's method, and our own script averages over energy, so counts and shares are approximate.", "A shell's centre is the mean energy of the middle 80% of its filled states, over all its element's atoms, and its marks are the means around their 10% and 90% points. Its count includes its share of the bonds, so a formally empty shell has one too.", "Energies are from the Fermi level, and states are counted down to −12 eV, or −17 for Ba 5p, Ge 4s and Ge 4p. A shell may have gaps between its marks, so its centre is a mean and needn't be a level. Weight in a distant band can pull a mark far out, and the centre too.", "Densities of states are of both spins, and are converged to about 5%, except beside narrow peaks and in dips. Those at the Fermi level are averaged over about 0.1 eV, so beside a steep edge they take in its tail.", "The rest of the states lies in shells that aren't named, such as most elements' outer s, or in no orbital, as between the atoms. Most metals' empty p shells aren't projected on, so their neighbours' counts and shares take in part of that weight.", "The empty d shell of Ba is projected on for the shares, and not for the counts.", "The d shell of Ba is wide enough to take in part of the neighbours' states, so its weight at the Fermi level can be too high.", "These states are calculated without spin–orbit coupling, which would split Au 5d and Ba 5p."], "caution": "The crystal's structure or ground state is in some doubt; see the notes after the results.", "values": {"filled_shells": {"Ba 5p": {"electrons_per_atom": 6.0, "centre_eV": -13.5, "lower_mark_eV": -13.7, "upper_mark_eV": -12.6}, "Au 5d": {"electrons_per_atom": 9.6, "centre_eV": -5.11, "lower_mark_eV": -6.2, "upper_mark_eV": -3.7}, "Ge 4s": {"electrons_per_atom": 1.6, "centre_eV": -8.26, "lower_mark_eV": -10.4, "upper_mark_eV": -2.8}, "Ge 4p": {"electrons_per_atom": 3.1, "centre_eV": -2.73, "lower_mark_eV": -7.3, "upper_mark_eV": -0.5}}, "states_at_the_fermi_level_per_eV_per_atom": 0.4, "mean_states_per_eV_per_atom_in_ranges_from_the_fermi_level": {"−1.5 to 0 eV": 0.51, "−0.3 to 0 eV": 0.39, "0 to 0.3 eV": 0.41, "0 to 1.5 eV": 0.33}, "shares_at_the_fermi_level_percent": {"Ge 4p": 55, "Ba 5d": 23, "Au 5d": 9, "Ge 4s": 7, "the rest": 6}, "states_at_the_fermi_level_per_eV_per_atom_of_its_element": {"Ba 5d": 0.36, "Au 5d": 0.14, "Ge 4s": 0.055, "Ge 4p": 0.44}}, "structure": {"cell": {"a": 4.824, "b": 18.37, "c": 4.47}, "sites": [["Ba", "4c", 0, 0.107, 0.25], ["Au", "4c", 0, 0.3212, 0.25], ["Ge", "4c", 0, 0.4633, 0.25], ["Ge", "4c", 0, 0.7517, 0.25]], "relaxed_in": "r²SCAN", "starting_structure": "a calculated one from the Alexandria database"}, "ground_state": {"method": "r²SCAN", "program": "our DFT code", "energy_above_hull_meV_per_atom": 28, "magnetic_order": "none"}, "notes_on_the_results": {"notes": ["Within 1.5 eV of the Fermi level the density of states, per eV and atom and averaged over about 0.1 eV, is highest (0.64) at −0.95 eV. It stays above half of that from −2.93 to +0.47 eV, which reaches beyond those 1.5 eV. Within 1.5 eV of the Fermi level it is lowest (0.25) at +0.70 eV.", "The remaining notes are on the crystal's structure and ground state.", "Another structure of this formula, one built by analogy with a form of BaLaSi₂, in space group Cmcm too but with its atoms arranged differently, lies 19 meV per atom below the crystal."]}, "run_times": {"this_property": ["Our DFT code, r²SCAN single point with density of states, 2 runs (8 atoms, 8×8×8 k-mesh, 2,940-point k-mesh for the density of states): 35 to 49 s each on 16 vCPUs (AMD EPYC).", "Of these, the runs added for the analysis of the shells (methods run: r²SCAN) used 13 vCPU-minutes.", "Of these, the runs added for the analysis of the Fermi level (methods run: r²SCAN) used 9.3 vCPU-minutes.", "A calculation may also rest on runs that weren't added for it."]}}